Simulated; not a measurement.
{"formula": "CaMn5P3", "space_group": "Cmcm", "property": "orbital make-up of the electronic states", "method": {"name": "r²SCAN, with Löwdin's projections of the states", "program": "our DFT code", "known_error": "In our tests on 61 crystals, our DFT code and VASP agreed within 0.05 eV on a centre and 1 point on a share nine times in ten, but another choice of orbitals often changes a share by 10 to 60% of itself, and typically moves a centre by 0.1 eV, or by 0.3 for an early metal's d and 0.7 for a metal's p."}, "notes": ["Our DFT code projects the states on free atoms' orbitals, made orthogonal by Löwdin's method, and our own script averages over energy, so counts and shares are approximate.", "A shell's centre is the mean energy of the middle 80% of its filled states, over all its element's atoms, and its marks are the means around their 10% and 90% points. Its count includes its share of the bonds, so a formally empty shell has one too.", "Energies are from the Fermi level, and states are counted down to −12 eV, or −17 for P 3p. A shell may have gaps between its marks, so its centre is a mean and needn't be a level. Weight in a distant band can pull a mark far out, and the centre too.", "Densities of states are of both spins, and are converged to about 5%, except beside narrow peaks and in dips. Those at the Fermi level are averaged over about 0.1 eV, so beside a steep edge they take in its tail.", "The rest of the states lies in shells that aren't named, such as most elements' outer s, or in no orbital, as between the atoms. Most metals' empty p shells aren't projected on, so their neighbours' counts and shares take in part of that weight.", "The empty d shell of Ca is projected on for the shares, and not for the counts.", "The d shell of Ca is wide enough to take in part of the neighbours' states, so its weight at the Fermi level can be too high.", "The remaining notes are on the crystal's structure and ground state.", "A non-collinear magnetic order, of which none was calculated, may be lower.", "r²SCAN can give a metal moments that are too large, or that the real one lacks, and can choose the wrong order.", "r²SCAN's large moments on Mn made several metals' volumes over 5% too large in our tests."], "caution": "The crystal's structure or ground state is in some doubt; see the notes after the results.", "structure": {"cell": {"a": 3.751, "b": 12.588, "c": 11.638}, "sites": [["Ca", "4c", 0, 0.1707, 0.25], ["Mn", "4a", 0, 0, 0], ["Mn", "8f", 0, 0.1953, 0.5587], ["Mn", "8f", 0, 0.4456, 0.1435], ["P", "4c", 0, 0.8719, 0.25], ["P", "8f", 0, 0.3803, 0.5547]], "relaxed_in": "r²SCAN", "starting_structure": "a calculated one from the Alexandria database"}, "values": {"filled_shells": {"Mn 3d": {"electrons_per_atom": 5.8, "centre_eV": -2.85, "lower_mark_eV": -5.1, "upper_mark_eV": -0.8}, "P 3p": {"electrons_per_atom": 4.2, "centre_eV": -4.53, "lower_mark_eV": -6.5, "upper_mark_eV": -1.6}}, "states_at_the_fermi_level_per_eV_per_atom": 0.44, "mean_states_per_eV_per_atom_in_ranges_from_the_fermi_level": {"−1.5 to 0 eV": 0.54, "−0.3 to 0 eV": 0.42, "0 to 0.3 eV": 0.48, "0 to 1.5 eV": 0.67}, "shares_at_the_fermi_level_percent": {"Mn 3d": 71, "P 3p": 12, "Ca 3d": 6, "the rest": 11}, "states_at_the_fermi_level_per_eV_per_atom_of_its_element": {"Ca 3d": 0.22, "Mn 3d": 0.56, "P 3p": 0.16}}, "ground_state": {"method": "r²SCAN", "program": "our DFT code", "energy_above_hull_meV_per_atom": 89, "magnetic_order": "ferrimagnetic", "kind_of_order_is_decided_in_this_method": false}, "notes_on_the_results": {"notes": ["Within 1.5 eV of the Fermi level the density of states, per eV and atom and averaged over about 0.1 eV, is highest (1.02) at the upper end of that range. Within 1.5 eV of the Fermi level it is lowest (0.34) at −1.10 eV.", "The remaining notes are on the crystal's structure and ground state.", "The magnetic order is undecided, since the lowest states are too close to rank with confidence.", "In its magnetic order, a distortion shifts atoms by up to 0.06 Å, which is averaged out in the structure that is given."]}, "run_times": {"this_property": ["Our DFT code, r²SCAN single point with density of states, 2 runs (18 atoms, 300 k-points, 1,944-point k-mesh for the density of states, spin-polarised): 4.0 to 10 min each on 16 vCPUs.", "Of these, the runs added for the analysis of the shells (methods run: r²SCAN) used 2.7 vCPU-hours.", "Of these, the runs added for the analysis of the Fermi level (methods run: r²SCAN) used 64 vCPU-minutes.", "A calculation may also rest on runs that weren't added for it."]}}